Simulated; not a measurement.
{"property": "capture of carriers at a defect's level", "host": "silicon", "formula": "Si", "space_group": "Fd-3m", "defect": "Zn on a site of Si next to an interstitial Co", "symbol": "Zn_Si–Co_i", "level": "(0/-1)", "series": ["Capture at the levels of Zn_Si–Co_i in silicon", "Capture at the (0/-1) level of Zn_Si in silicon, alone and with a neighbouring defect", "Capture at the (0/-1) level of Co_i in silicon, alone and with a neighbouring defect"], "method": "Every value is calculated by DFT, and not measured, in our plane-wave PAW DFT code. Each is under its method's name: the screened hybrid HSE06; DD-r²SCAN, which is r²SCAN with a share of 1/ε∞ = 0.089 of unscreened exact exchange; the middle-range hybrid HISS; or plain r²SCAN, whose gap is too narrow. The cell has 216 sites, on r²SCAN's lattice, with a shifted 2×2×2 k-mesh and smooth cutoffs centred on 390 eV (HSE06 and HISS) and 510 eV (DD-r²SCAN and r²SCAN). Each charge's start came from a search of many sites, shapes and spins in r²SCAN and HSE06, on an earlier build. HSE06 relaxed those starts. To find two states that a downhill path joins, one charge's structure is then given the other charge and relaxed. Each method relaxed both states at those spins, and followed each along the line through the minima, with closed shells kept unpolarised. Lower electronic states were searched for at both minima's structures, and not at the other points. The points take a looser SCF tolerance than the default, which moved a test's energy by under 0.2 meV. Where the carrier leaves its orbital on the defect, the difference of the two curves is extended as a straight line. Levels have Kumagai and Oba's correction (Phys. Rev. B 89, 195205), and count from that method's own band edges. Cross-sections follow Alkauskas, Yan and Van de Walle (Phys. Rev. B 90, 075202), on each method's anharmonic curves. All take HSE06's electron–phonon coupling with the bands within 26 meV of the edge, uncorrected for the cell's charge, and a point charge's Sommerfeld factor at HSE06's harmonic mean mass. That analysis is by our own code. There is no spin–orbit coupling, dispersion term, vibrational entropy or narrowing of the gap by vibrations.", "lab_check": {"result": "This kind missed most of the marks that were set before it was compared with measurements. Only its levels passed. The figures are HSE06's, mostly for Si, Ge and GaN, and no gate oxide or silicon nitride was checked.", "levels": "Passed in HSE06 and DD-r²SCAN, and missed in the other two. 55 of 57 were found, and missed by 0.13 eV on average (10% of the gap), and by up to 0.67. DD-r²SCAN's missed by 0.13, HISS's by 0.18 and r²SCAN's by 0.28. Differences within a host missed by 0.14 eV, which is 90% of their mean size, though those over 0.2 eV had the right sign in 93% of pairs. The only three in oxides (Ga₂O₃ and ZnO) were all about 0.4 eV too shallow (34 to 71% of their depth). HSE06's gaps of GaN and AlN are 8% too narrow, and the other hybrids' 5 to 16% too wide. Oxides' gaps may be further off.", "relaxation_energies": "Missed. 20 were too large by 0.17 eV on average (53% of the measured mean), as an offset and not a factor, and the other hybrids' were larger still. In GaN about 0.07 eV of that comes from how the measured ones are defined. Changes within a host were good to 28%, and those over 0.1 eV had the right sign in 96% of pairs. Ten phonon energies were 37% too low, largely as they leave out the ions beyond the cell.", "light": "Missed. All 16 energies were too low, by 0.45 eV on average (17%; DD-r²SCAN's missed by 12% and HISS's by 11%) and by up to 1.3 in ZnO, though changes over 0.2 eV within a host all had the right sign. Ten widths in GaN were within 11% on average, but their order was unreliable.", "cross_sections": "Missed badly. 30 of 44 got a value. The 16 that release under three times their relaxation energy were off by a median factor of 10, and by up to 10⁵. The other 14 were off by a median factor of about 6,000, and by up to 10¹⁰ or more, nearly all too low, as were all 7 at attractive centres.", "barriers": "Missed. The cross-sections' own had a value for only 11, which missed by 0.02 eV on average, or as much as their size. Of the 16 classical barriers on the curves, 8 were under 0.1 eV, and the rest were 0.12 to 2.3 eV. So a high barrier or a small cross-section here doesn't show that the real capture is slow."}, "known_error": "A random sample, of 69 levels of 25 defects, was repeated in HSE06 in a cell about twice as large, at one k-point. In gaps over 2 eV the levels moved by 0.3% of the gap on average, the relaxation energies by 1.5% of their mean and the barriers by 5% of theirs. In narrower gaps those were 1.3%, 7% and 27%, the last mostly in a few cases. Cross-sections typically moved under twofold, but at worst by over 10⁵ (in Ge). By the later, fuller set of those repeats, about one in nine distances between the minima, and one in seven Huang–Rhys factors, moved by 10% or more. Searching 26 crossings in all coordinates changed their barriers by about 20% of their mean, and lowered 5 by over 0.1 eV. In a small cell, VASP's HSE06 repeated 172 sums of the two relaxation energies to 0.3% of their mean in the wider gaps, and to 0.5% in the narrower. In one more it ended in another electronic state, and was 55% higher. A barrier that rests on an extended curve is rough. Searching 61 defects again, with three times the random moves, found a lower state at 7 of their 183 stable charges (4%).", "definitions": "Q is the mass-weighted distance along the straight line from the higher charge's minimum (x = 0) to the lower's (x = 1). A charge's relaxation energy is its energy at the other's structure above its own minimum. Its phonon energy is from the cell's curvature along Q about that minimum, and its Huang–Rhys factor counts the phonons in its relaxation. A barrier on the curves is the least classical energy at which the two states meet, with the carrier at its band's edge. Tunnelling or a crossing off the line can make a real activation energy far lower, and a repulsive centre's field adds to it. Marcus's is (released − λ)²/4λ, for the mean relaxation energy λ, where the two are within twofold. A capture is inverted if it releases more than the final charge's relaxation energy. Light's energies are vertical ones, between the level and that band's edge. They're given where they lie in the gap and both charges keep the carrier on the defect, and don't show that it glows. A width is at half height, for a Gaussian. It takes one vibration along the line for all those in the cell, and so is narrower than they would give wherever soft and stiff ones both take part. A cross-section is for direct capture by many phonons alone, into one final structure, and is the coefficient over √(3kT/m), with the density-of-states mass. It leaves out capture through excited or hydrogen-like states, other vibrations, Auger capture and light, so a real one can be far larger. The carrier is taken to be in its band, though many oxides trap holes by themselves. A host's atom between the sites, with an empty site beside it, has sometimes just swung aside by about 1 Å, with its bonds whole. A small v is a vacancy.", "notes_with_values_in_HSE06_unless_they_name_another_method": ["Some of these results are doubtful; see the notes after them."], "band_gap_eV": {"HSE06": 1.14, "DD-r²SCAN": 1.15, "HISS": 1.42, "r²SCAN": 0.77}, "level_above_valence_band_eV": {"HSE06": 0.38, "DD-r²SCAN": 0.37, "HISS": 0.52, "r²SCAN": 0.24}, "distance_between_the_minima_u½Å": {"HSE06": 1.56, "DD-r²SCAN": 1.46, "HISS": 1.69, "r²SCAN": 1.14}, "longest_move_of_an_atom_Å": {"HSE06": 0.11, "DD-r²SCAN": 0.1, "HISS": 0.14, "r²SCAN": 0.07}, "states": [{"charge": 0, "net_spin_μB": 1, "structure_in_HSE06": "One Co lies between the sites, with 1 Zn at 2.40 Å and 9 Si at 2.45 to 2.83 Å. One Zn lies on a 4-fold site of Si, with 4 Si at 2.29 to 2.61 Å and 1 Co at 2.40 Å. Those two atoms are 2.40 Å apart.", "relaxation_energy_eV": {"HSE06": 0.11, "DD-r²SCAN": 0.09, "HISS": 0.15, "r²SCAN": 0.04}, "phonon_energy_meV": {"HSE06": 19, "DD-r²SCAN": 19, "HISS": 20, "r²SCAN": 17}, "Huang_Rhys_factor": {"HSE06": 5.4, "DD-r²SCAN": 4.5, "HISS": 7.4, "r²SCAN": 2.3}}, {"charge": -1, "net_spin_μB": 2, "structure_in_HSE06": "One Co lies between the sites, with 1 Zn at 2.40 Å and 9 Si at 2.48 to 2.77 Å. One Zn lies on a 4-fold site of Si, with 4 Si at 2.30 to 2.43 Å and 1 Co at 2.40 Å. Those two atoms are 2.41 Å apart.", "relaxation_energy_eV": {"HSE06": 0.13, "DD-r²SCAN": 0.12, "HISS": 0.18, "r²SCAN": 0.06}, "phonon_energy_meV": {"HSE06": 23, "DD-r²SCAN": 22, "HISS": 25, "r²SCAN": 21}, "Huang_Rhys_factor": {"HSE06": 5.9, "DD-r²SCAN": 5.2, "HISS": 7.2, "r²SCAN": 3.1}}], "electron_capture": {"reaction": "Zn_Si–Co_i(0) + e⁻ → Zn_Si–Co_i(-1)", "centre": "neutral", "energy_released_eV": {"HSE06": 0.76, "DD-r²SCAN": 0.78, "HISS": 0.9, "r²SCAN": 0.54}, "barrier_rests_on_an_extended_curve_in": "HSE06, DD-r²SCAN and r²SCAN", "barrier_on_the_curves_eV": {"HSE06": 0.83, "DD-r²SCAN": 1.05, "HISS": 0.93, "r²SCAN": 0.51}, "Marcus's_barrier_eV": {"HSE06": 0.86, "DD-r²SCAN": 1.14, "HISS": 0.83, "r²SCAN": 1.14}, "emitted_light_eV": {"HSE06": 0.63, "DD-r²SCAN": 0.67, "HISS": 0.72, "r²SCAN": 0.47}, "its_width_at_0_K_eV": {"HSE06": 0.13, "DD-r²SCAN": 0.12, "HISS": 0.15, "r²SCAN": 0.09}, "absorbed_light_that_frees_the_carrier_eV": {"HSE06": 0.87, "DD-r²SCAN": 0.87, "HISS": 1.05, "r²SCAN": 0.58}, "doubts_on_the_cross_section": "In HSE06 the capture releases over three times its relaxation energy, where one vibration gives far too little, and other routes usually take over.", "direct_multiphonon_cross_section_at_300_K_cm²": {"HSE06": 1.6e-24, "DD-r²SCAN": "under 1e-24", "HISS": "under 1e-24", "r²SCAN": 9.3e-22}, "in_HSE06": {"coupling_eV_per_u½Å": 0.0069, "coupling_taken_at": "Zn_Si–Co_i(0)", "Sommerfeld_factor_at_300_K": 1.0, "coefficient_at_300_K_cm³_per_s": 3.3e-17, "cross_section_cm²": {"150 K": "under 1e-24", "450 K": 1.9e-22}}}, "hole_capture": {"reaction": "Zn_Si–Co_i(-1) + h⁺ → Zn_Si–Co_i(0)", "centre": "attractive", "energy_released_eV": {"HSE06": 0.38, "DD-r²SCAN": 0.37, "HISS": 0.52, "r²SCAN": 0.24}, "barrier_rests_on_an_extended_curve_in": "HSE06, DD-r²SCAN and HISS", "barrier_on_the_curves_eV": {"HSE06": "0.2 to 0.6, by where the extension begins", "DD-r²SCAN": "0.2 to 0.8, by where the extension begins", "HISS": 0.38, "r²SCAN": "not found, as the level stops moving"}, "Marcus's_barrier_eV": {"HSE06": 0.14, "DD-r²SCAN": 0.17, "HISS": 0.2, "r²SCAN": 0.17}, "emitted_light_eV": {"HSE06": 0.27, "DD-r²SCAN": 0.28, "HISS": 0.38, "r²SCAN": 0.2}, "its_width_at_0_K_eV": {"HISS": 0.13, "r²SCAN": 0.05}, "absorbed_light_that_frees_the_carrier_eV": {"HSE06": 0.51, "DD-r²SCAN": 0.48, "HISS": 0.7, "r²SCAN": 0.3}, "doubts_on_the_cross_section": "An attractive centre often captures much faster through its hydrogen-like states.", "direct_multiphonon_cross_section_at_300_K_cm²": {"HISS": 7e-17}, "in_HSE06": {"coupling_eV_per_u½Å": 0.029, "coupling_taken_at": "Zn_Si–Co_i(0)", "Sommerfeld_factor_at_300_K": 6.9}}, "agreement_between_methods": {"the_level_lies": {"in the gap's lower half": "HSE06, DD-r²SCAN, HISS and r²SCAN"}, "the_electron's_capture_is": {"inverted": "HSE06, DD-r²SCAN, HISS and r²SCAN"}, "the_hole's_capture_is": {"inverted": "HSE06, DD-r²SCAN, HISS and r²SCAN"}, "range_of_λ_among_the_hybrids_as_percent_of_its_mean": 48}, "atoms_in_HSE06": {"orbital_that_takes_the_carrier": "By Löwdin's projections at x = 0.5 and one k-point, which can make like atoms differ, it has 30% on Si7 (mostly p) and 8% on Si2 (mostly p), and 15% on the half of the atoms that is furthest from the defect.", "bonds_and_near_distances_that_change_most_Å_from_0_to_-1": ["Si7–Zn1 2.607 → 2.430", "Si7–Co1 2.596 → 2.660", "Si10–Co1 2.834 → 2.771", "Si6–Co1 2.523 → 2.475", "Si5–Co1 2.522 → 2.475", "Si9–Co1 2.812 → 2.771"], "columns": "atom | place at x = 0, in Å from the defect's middle | move to x = 1, in Å | moments at x = 0 and 1, in μB", "nearest_atoms": ["Zn1 | -0.72 -0.72 0.63 | 0.07 0.07 0.06 | -0.07 0.04", "Co1 | 0.72 0.72 -0.63 | 0.01 0.01 -0.07 | 1.66 1.75", "Si1 | -2.00 -2.00 2.05 | 0.02 0.02 -0.03 | -0.01 0.01", "Si2 | 0.88 -1.92 -0.76 | -0.07 0.00 -0.01 | -0.03 0.01", "Si3 | -1.92 0.88 -0.76 | 0.00 -0.07 -0.01 | -0.03 0.01", "Si4 | 2.21 2.21 0.62 | -0.02 -0.02 0.06 | -0.01 0.01", "Si5 | -0.62 2.21 -2.16 | -0.02 -0.02 0.01 | 0.01 0.01", "Si6 | 2.21 -0.62 -2.16 | -0.02 -0.02 0.01 | 0.01 0.01", "Si7 | 0.86 0.86 1.96 | -0.05 -0.05 0.01 | -0.21 0.01", "Si8 | 0.78 3.53 -0.76 | 0.00 -0.03 0.02 | 0.00 0.00", "Si9 | 3.53 0.78 -0.76 | -0.03 0.00 0.02 | 0.00 0.00", "Si10 | 0.79 0.79 -3.46 | 0.00 0.00 0.00 | 0.00 0.00"]}, "curves_in_HSE06": {"columns": "x | Q in u½Å | the cell's energy in eV above its own minimum, of Zn_Si–Co_i(0) | of Zn_Si–Co_i(-1). Brackets mark a point that the curve leaves out, as one charge's electrons are changing their state there or before it, and a dash one that wasn't obtained.", "points": ["-5.01 | -7.79 | 2.597 | (3.551)", "-3.67 | -5.71 | 1.402 | (2.273)", "-2.39 | -3.71 | 0.595 | 1.276", "-1.12 | -1.74 | 0.134 | 0.548", "0.00 | 0.00 | 0.000 | 0.135", "0.25 | 0.39 | 0.007 | 0.078", "0.50 | 0.78 | 0.028 | 0.036", "0.75 | 1.17 | 0.063 | 0.009", "1.00 | 1.56 | (0.106) | 0.000", "1.98 | 3.08 | (0.274) | 0.168", "2.81 | 4.37 | – | 0.651", "3.54 | 5.50 | – | 1.453", "4.22 | 6.56 | – | 2.660"]}, "host_crystal": {"primitive_cell_Å": ["0.0000 2.7221 -2.7221", "-2.7221 -2.7221 0.0000", "0.0000 2.7221 2.7221"], "supercell_matrix": [[-3, -6, -3], [-3, 0, 3], [-3, 0, -3]], "nearest_image_Å": 16.3, "means_over_directions_in_HSE06": {"optical_permittivity": 11.22, "static_permittivity": 11.2}, "masses_of_one_band_and_valley_in_HSE06": {"electron": {"density_of_states": 0.32, "harmonic_mean": 0.26}, "hole": {"density_of_states": 0.57, "harmonic_mean": 0.22}}}, "notes_on_the_results": {"notes_with_values_in_HSE06_unless_they_name_another_method": ["In the search for starts Zn_Si–Co_i(0) had another spin within 0.1 eV, so its spin is undecided.", "In HSE06 and DD-r²SCAN the range of the hole's barrier includes an extension from a point at which two orbitals seem to mix, which tends to be too high.", "In HSE06 and DD-r²SCAN the curves leave out one or more points at or between the minima, from where the energy or slope breaks from their trend, so barriers beyond that are less sure.", "In r²SCAN the level stops moving along the line before it reaches the valence band. An excited state, which an extended curve may follow, or other motions could still take it there, so this doesn't show that holes are captured slowly."]}, "run_times": ["HSE06 relaxation and search for lower electronic states in our DFT code, 3 runs (217 atoms): 46 to 145 s each on one H100.", "HSE06 in our DFT code: both charges' relaxations, the points of both curves, and the searches for lower electronic states (217 atoms): 659 s on one H100.", "HSE06 relaxation of the perfect supercell, and band edges in the primitive cell, in our DFT code (216 atoms): 16 s on one H200.", "HSE06 electron–phonon couplings with the band edges in our DFT code (217 atoms): 543 s on one H100.", "DD-r²SCAN in our DFT code: both charges' relaxations, the points of both curves, and the searches for lower electronic states (217 atoms): 1,099 s on one H100.", "DD-r²SCAN relaxation of the perfect supercell, and band edges in the primitive cell, in our DFT code (216 atoms): 21 s on one H200.", "HISS in our DFT code: both charges' relaxations, the points of both curves, and the searches for lower electronic states (217 atoms): 892 s on one H100.", "HISS relaxation of the perfect supercell, and band edges in the primitive cell, in our DFT code (216 atoms): 29 s on one H200.", "r²SCAN in our DFT code: both charges' relaxations, the points of both curves, and the searches for lower electronic states (217 atoms): 5,932 s on 32 vCPUs (AMD EPYC 9755).", "r²SCAN relaxation of the perfect supercell, and band edges in the primitive cell, in our DFT code (216 atoms): 48 s on 32 vCPUs (AMD EPYC)."]}